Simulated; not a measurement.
{"formula": "CaZn2WN4", "space_group": "Pmn2_1", "property": "lattice thermal conductivity", "of": {"temperature_K": 600}, "method": {"name": "the phonons' Boltzmann equation with three-phonon, four-phonon and isotope scattering, and wave-like tunnelling between branches, on forces from r²SCAN", "program": "The DFT code, phono3py 4.13 and FourPhonon 1.3, with our own scripts for the force constants", "known_error": "In our test of r²SCAN near 300 K on 44 crystals that are bonded in three dimensions, it lay typically 13% above single crystals' measured values and 50% above polycrystals', and one in ten was off by a factor of 2."}, "notes": ["The crystal is taken as perfectly ordered, and any mixing of its elements on one kind of site, as in a solid solution, would usually lower the conductivity, and greatly if their masses differ widely.", "The conductivity is a mean over directions, for the perfect lattice as it is at 0 K, whether or not that survives to this temperature.", "The force constants were fitted to the forces in 86 randomly displaced supercells, with Born charges found by perturbation theory with r²SCAN.", "The strongest bonds set the cubic forces' share, which says little of a loosely held atom.", "The carriers' medians are weighted by the heat that each mode carries, and that of the free path needn't be the product of the other two. These medians follow whichever modes still carry the heat, so more scattering can raise them.", "Branches are counted from the lowest at each wavevector.", "The phonons' mesh has 441 wavevectors, and a listed mode's share of the heat is that of all its equivalent wavevectors together. The modes nearest Γ also stand for the longer waves that the mesh misses, so their shares, and those of the lowest frequencies, depend on the mesh.", "Tunnelling between branches is in the conductivity, and is left out of the shares of the heat and of the medians.", "An element's sites are numbered in the order in which the structure lists them.", "Wavevectors q are in the reciprocal axes of the conventional cell.", "The values leave out spin–orbit coupling.", "The remaining notes are on the crystal's structure and ground state.", "The gap in r²SCAN is typically 20 to 30% too narrow, by our tests."], "structure": {"cell": {"a": 7.142, "b": 5.632, "c": 5.36}, "sites": [["Ca", "2a", 0, 0.1861, 0], ["Zn", "4b", 0.2472, 0.3262, 0.4836], ["W", "2a", 0, 0.8096, 0.4788], ["N", "2a", 0, 0.1388, 0.5475], ["N", "2a", 0, 0.7783, 0.1318], ["N", "4b", 0.2107, 0.6621, 0.6099]], "relaxed_in": "r²SCAN", "starting_structure": "a calculated one from the Alexandria database"}, "values": {"conductivity_W_per_m_K": 4.9, "conductivity_by_axis_W_per_m_K": {"a": 6.0, "b": 3.8, "c": 4.9}, "isotopically_pure_conductivity_W_per_m_K": 4.9, "conductivity_in_100_nm_grains_W_per_m_K": 3.3, "conductivity_by_axis_within_one_100_nm_grain_W_per_m_K": {"a": 3.9, "b": 2.6, "c": 3.5}, "frequency_below_which_heat_is_carried_in_100_nm_grains_cm-1": {"50%": 65, "90%": 153}, "percent_of_heat_by_the_lowest_three_branches_in_100_nm_grains": 68, "lattice_thermal_diffusivity_mm2_per_s": 1.7, "isochoric_heat_capacity_MJ_per_m3_K": 2.83, "heat_carriers": {"median_free_path_nm": 38, "median_speed_km_per_s": 2.8, "median_lifetime_ps": 11, "percent_of_heat_capacity_that_carries_half_the_heat": 0.59}, "frequency_below_which_heat_is_carried_cm-1": {"50%": 55, "90%": 130}, "percent_of_heat_by_frequency_cm-1": {"0 to 20": 3, "20 to 40": 30, "40 to 60": 24, "60 to 80": 16, "80 to 100": 10, "100 to 120": 5, "120 to 140": 3, "140 to 160": 3, "160 to 180": 2, "over 180": 4}, "percent_of_heat_by_branch": {"1": 22, "2": 32, "3": 24, "4": 5, "5": 4, "6": 2, "7 to 48": 12}, "modes_that_carry_the_most_heat": [{"branch": 2, "at": "q = (1/7, 0, 0)", "equivalent_wavevectors": 2, "frequency_cm-1": 21, "speed_km_per_s": 3.1, "lifetime_ps": 130, "percent_of_heat": 4.0}, {"branch": 3, "at": "q = (1/7, 0, 0)", "equivalent_wavevectors": 2, "frequency_cm-1": 39, "speed_km_per_s": 5.7, "lifetime_ps": 32, "percent_of_heat": 3.3}, {"branch": 3, "at": "q = (0, 0, 1/9)", "equivalent_wavevectors": 2, "frequency_cm-1": 42, "speed_km_per_s": 5.8, "lifetime_ps": 26, "percent_of_heat": 2.9}, {"branch": 2, "at": "q = (0, 0, 1/9)", "equivalent_wavevectors": 2, "frequency_cm-1": 21, "speed_km_per_s": 3.0, "lifetime_ps": 96, "percent_of_heat": 2.8}, {"branch": 3, "at": "q = (1/7, 0, 1/9)", "equivalent_wavevectors": 4, "frequency_cm-1": 56, "speed_km_per_s": 5.6, "lifetime_ps": 15, "percent_of_heat": 2.7}, {"branch": 1, "at": "q = (1/7, 0, 0)", "equivalent_wavevectors": 2, "frequency_cm-1": 19, "speed_km_per_s": 2.9, "lifetime_ps": 93, "percent_of_heat": 2.5}, {"branch": 2, "at": "q = (0, 1/7, 0)", "equivalent_wavevectors": 2, "frequency_cm-1": 26, "speed_km_per_s": 3.0, "lifetime_ps": 61, "percent_of_heat": 2.4}, {"branch": 3, "at": "q = (1/7, 1/7, 1/9)", "equivalent_wavevectors": 8, "frequency_cm-1": 71, "speed_km_per_s": 5.2, "lifetime_ps": 7.4, "percent_of_heat": 2.3}], "heat_capacity_weighted_anharmonic_linewidth_percent_of_frequency": 3.8, "cubic_forces_at_classical_thermal_displacements_percent_of_harmonic": 22, "four_phonon_percent_of_heat_carrying_phonons_scattering": 12, "tunnelling_percent_of_conductivity": 9}, "ground_state": {"method": "r²SCAN", "program": "dft", "energy_above_hull_meV_per_atom": 4, "magnetic_order": "none"}, "notes_on_the_results": {"notes": ["The conductivity would be 13% higher without four-phonon scattering, and unchanged in the relaxation-time approximation.", "Our own correction for the longest sound waves, which phono3py's mesh samples poorly, gives 15% of the conductivity.", "The grains' walls are taken to scatter every phonon. The conductivity in grains includes 0.45 W/(m K) of tunnelling, which was calculated again with the walls' scattering added to the modes' widths. The values by axis within one grain include tunnelling.", "Tunnelling isn't calculated again for the mean values without four-phonon scattering and with one isotope of each element, but is held at 0.45 W/(m K).", "By the fitted force constants, the lowest optical mode at Γ is 104 cm⁻¹, moving the atoms mostly along a, with 44% of its kinetic energy on W, 21% on Ca, 18% on Zn and 17% on N (16% on N3); and the lowest mode of the waves that double the cell, at q = (1/2, 1/2, 0), is 63 cm⁻¹, with 39% of its kinetic energy on W, 24% on Ca, 22% on Zn and 14% on N. A mode can be low because its atoms are heavy, so these shares needn't show which atom is held most loosely.", "A separate calculation of its harmonic spectrum, by frozen waves, found no imaginary mode at its own wavevectors."]}, "run_times": {"this_property": ["Drawing of randomly displaced supercells: 2 s on 4 vCPUs (AMD EPYC).", "r²SCAN single point, 60 runs: from 7 s (80 atoms, 3 k-points) to 28 s (80 atoms, 4 k-points) on 16 vCPUs, summing to 12 min.", "r²SCAN single point, 30 runs: from 17 s (48 atoms, 6 k-points) to 32 s (64 atoms, 4 k-points) on 4 vCPUs (AMD EPYC), summing to 12 min.", "r²SCAN DFPT permittivity and Born charges with their ground state (16 atoms, 48 k-points, further k-points of its own for the field's response): 19 s on 16 vCPUs (AMD EPYC).", "phono3py and FourPhonon, phonon Boltzmann transport with three-phonon scattering and randomly sampled four-phonon processes, after a fit of force constants to given forces (16 atoms, 441 three-phonon q-points): 3.2 min on 16 vCPUs (AMD EPYC).", "Together these used 4.9 vCPU-hours."]}}